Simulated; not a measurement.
{"formula": "K8SnSb4", "space_group": "Fd-3m", "property": "spin–orbit splittings at the band edges", "method": {"name": "r²SCAN with spin–orbit coupling", "program": "dft", "known_error": "In our tests on 11 semiconductors with no atom heavier than tellurium, r²SCAN's split-off energies were typically 5% under the measured ones (in Carrier and Wei, arXiv:cond-mat/0403409), while its gaps are usually too narrow, and its spin splittings have had only one test against measurement (Sakano et al., arXiv:1205.3005)."}, "notes": ["The bands, and so the gap, were made self-consistent with spin–orbit coupling, with no atom moved.", "The crystal has an inversion, which with time reversal keeps every level twofold, so no band's spins are split.", "Coordinates of k are in the reciprocal axes of the conventional cell.", "The remaining notes are on the crystal's structure and ground state.", "With spin–orbit coupling a gap in r²SCAN+rVV10 is usually too narrow, so it needn't be nearer the real one than the gap without."], "caution": "The crystal's structure or ground state is in some doubt; see the notes after the results.", "values": {"r²SCAN_gap_without_the_coupling_eV": 0.56, "r²SCAN_gap_with_the_coupling_eV": 0.42, "valence_top_at": "near k = (0.33, 0.33, 0.33)", "conduction_bottom_at": "Γ", "valence_spin_splitting_meV": 0, "valence_spin_splitting_coefficient_α_eV_Å": 0, "conduction_spin_splitting_meV": 0, "conduction_spin_splitting_coefficient_α_eV_Å": 0}, "structure": {"origin_choice": 2, "cell": {"a": 16.224}, "sites": [["K", "16c", 0, 0, 0], ["K", "48f", 0.3986, 0.125, 0.125], ["Sn", "8a", 0.125, 0.125, 0.125], ["Sb", "32e", 0.2283, 0.2283, 0.2283]], "relaxed_in": "r²SCAN+rVV10", "starting_structure": "a measured one from the Crystallography Open Database"}, "ground_state": {"method": "r²SCAN+rVV10", "program": "dft", "energy_above_hull_meV_per_atom": 0, "magnetic_order": "none"}, "notes_on_the_results": {"notes": ["Without the coupling, neither edge is a threefold level that lies clear of the other bands, so no split-off energy is given.", "The remaining notes are on the crystal's structure and ground state.", "The ground state's band edges weren't searched for again with spin–orbit coupling, so its gap with that may be too wide.", "In r²SCAN+rVV10, a gap as narrow as this crystal's is often half the real one, or less."]}, "run_times": {"this_property": ["r²SCAN single point, 2 runs (26 atoms): 13 s (2×2×2 k-mesh) and 26 s (4×4×4 k-mesh) on 4 vCPUs (AMD EPYC).", "r²SCAN single point with band energies, 2 runs (26 atoms, 3×3×3 k-mesh): 12 s (bands at 9 k-points) and 20 s (bands at 23 k-points) on 16 vCPUs (AMD EPYC).", "r²SCAN+SOC single point with band energies (26 atoms, 16 k-points, with a search for the band edges over many further k-points): 22 s on 16 vCPUs (AMD EPYC).", "Together these used 17 vCPU-minutes."]}}